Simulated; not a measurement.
{"formula": "Y2CrAgC", "space_group": "P4/mmm", "property": "optical response and colour of a metal", "method": {"name": "r²SCAN", "program": "dft", "known_error": "In our tests on 21 metals, its reflectance near 633 nm missed the measured one by 4 percentage points in the median, but by 19 to 28 in copper, TiN and AuAl₂, and in an earlier test by 38 in VN."}, "notes": ["The spectrum is that of independent particles, without local fields or spin–orbit coupling. The free electrons' damping isn't calculated, but taken as 0.1 eV. The transitions between bands are smeared by 0.1 eV, and their lifetimes, which would smooth peaks and dips, are left out.", "A reflectance is a flat surface's at normal incidence, and the colour is that of its mirror reflection in daylight. They and ε are means over polarisations. The film is free-standing and has that mean ε, and the sunlight is AM1.5G. The sphere is far smaller than the wavelength, and a value for a range is a mean over photon energy. The dip is the lowest clear local minimum from 390 to 750 nm, and its place is only rough.", "r²SCAN puts the filled d bands of Ag too high, so any transitions from them begin too low, in a true metal by some tenths of an eV. These are the figures of the magnetic order that is given, and can change much with that order. The plasma energy and colour can be far off if the moments are false.", "The lowest plasmon is taken as the first energy at which ε₁ rises through zero with an ε₂ under 2, or under 5 if that zero is sharp. The strongest peak of energy loss can lie far higher. Over 8 eV ε₁ often grazes zero, so the plasmon can be many eV wide, and another zero could have counted. Its energy hasn't been tested against measurement.", "The remaining notes are on the crystal's structure and ground state.", "r²SCAN puts the magnetic metals Cr, Fe and Co too low in energy beside many of their compounds, so one that has been made can seem unstable, most of all where that element is among its competing phases.", "r²SCAN can give a metal moments that are too large, or that the real one lacks, and can choose the wrong order."], "structure": {"cell": {"a": 5.022, "c": 3.891}, "sites": [["Y", "2e", 0, 0.5, 0.5], ["Cr", "1a", 0, 0, 0], ["Ag", "1c", 0.5, 0.5, 0], ["C", "1b", 0, 0, 0.5]], "relaxed_in": "r²SCAN", "starting_structure": "a calculated one from the Alexandria database"}, "values": {"unscreened_plasma_energy_of_free_electrons_eV": 3.32, "least_unscreened_plasma_energy_over_polarisations_eV": 2.84, "polarisation_of_plasmon_and_onset": "along c", "lowest_plasmon_eV": 12.68, "interband_onset_eV": null, "reflectance_percent": {"450 nm": 42, "550 nm": 39, "633 nm": 41, "650 nm": 42}, "permittivity_at_633_nm": {"ε1": 2.1, "ε2": 11}, "dip_in_reflectance": {"wavelength_nm": 550, "reflectance_percent": 39}, "interband_ε2": {"0.5 eV": 19, "0.75 eV": 20, "1 eV": 19, "1.25 eV": 16, "1.5 eV": 17, "2 eV": 11, "3 eV": 9.1, "5 eV": 5.4}, "colour_CIELAB": {"L*": 70, "a*": 1, "b*": -3, "C*": 3}, "sunlight_absorbed_by_an_opaque_piece_percent": 53, "daylight_through_a_10_nm_film_percent": 37, "width_of_hyperbolic_range_eV": 0.0, "absorption_of_a_small_sphere_in_water_um2_per_um3": {"400 to 700 nm": 19, "700 to 1350 nm": 7.7}, "mean_interband_ε2_from_800_to_2500_nm": 18}, "ground_state": {"method": "r²SCAN", "program": "dft", "energy_above_hull_meV_per_atom": 14, "magnetic_order": "ferromagnetic"}, "notes_on_the_results": {"notes": ["The free electrons' plasma energy is 3.32 eV (2.8 across c and 4.1 along c). The plasmon is given for light polarised along c, where the crystal conducts best. That polarisation's ε₁ first rises through zero at 1.74 eV, but with an ε₂ of 14 that is too damped to count as a plasmon. The lowest zero that is sharp, or has little loss, is the plasmon at 12.68 eV.", "For light polarised along c, the ε₂ of the transitions between bands is already over 1 at 0.3 eV, the lowest energy that is looked at, so no onset is given. A clear window, in which it stays under 1 just above the plasmon, is looked for only where the plasmon lies under 5 eV.", "At 633 nm, depending on the polarisation, it reflects 40% across c and 43% along c, a contrast of 2 points by the unrounded values.", "The absorption of a small sphere of it in water has no strong, clear peak between 0.5 and 5 eV, but rises to 72 μm² per μm³ by 5 eV. The sphere's plasmon needs ε₁ near −3.5 and a small ε₂.", "From 0.69 eV to 1.74 eV, ε₁ is negative for one polarisation and positive for another, and that is the widest of several such stretches. But to count as hyperbolic it has to be larger in size than ε₂ in both, and no such range is 0.05 eV wide. Within that stretch it comes nearest at 1.10 eV, where ε is 4.5 + 16i across c and −5.5 + 21i along c."]}, "run_times": {"this_property": ["r²SCAN single point with independent-particle optics (5 atoms, 882 k-points, 441-point k-mesh for the optics, 77 bands, k·p interpolation between the k-points, spin-polarised): 59 s on 4 vCPUs (AMD EPYC)."]}}